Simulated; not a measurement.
{"material": "amorphous Sn₇₀Ge₃₀ oxide", "nominal_atomic_percent": {"Ge": 10.0, "O": 66.67, "Sn": 23.33}, "how_its_cells_were_made": "The learned potential PET-MAD-S 1.6 cooled 6 melts of about 100 atoms (starting temperature 3400 to 3600 K) at 75 to 80 K/ps, with its pressure corrected to DFT's, to 45% of their starting temperature, and then to 300 K in a few ps. VASP, in r²SCAN+rVV10 without spin, then relaxed each glass's atoms and volume at 0 K. Springs kept the hot anions from pairing. So fast a quench leaves more disorder than a real glass has, and the composition may really crystallise or unmix.", "cells": 6, "density": {"method": "The volume that VASP's r²SCAN+rVV10 gave after the learned potential's quench.", "known_error": "It was 4% from the measured density (root mean square) in 45 oxide glasses and dense films.", "g_per_cm3": 5.85}, "thermal_conductivity": {"method": "Calculated by the harmonic theory of Allen and Feldman, in r²SCAN+rVV10 without spin, by our plane-wave PAW DFT code. That relaxed each cell's atoms again at its volume, to 0.003 eV/Å, and found its force constants by perturbation theory, at 500 eV and Γ. They were interpolated to 4×4×4 wavevectors, with the long-ranged forces of the Born charges. A mode's diffusivity sums its couplings to the others by the heat flux, and we gave that sum's delta function a Gaussian's standard deviation of 1.1 to 1.2 meV, which is four spacings of the lower half of the modes. The modes have Bose–Einstein statistics, and the structure is frozen at every temperature. Anharmonicity, the long free paths of sound waves, any electrons' heat and a film's interfaces are left out.", "known_error": "It usually reads low, and it failed its check on films. For about 55 bulk oxide glasses at room temperature, it gave a median 0.8 of the measured value, and 0.65 to 1.1 for eight in ten. About a quarter of those were measured as diffusivities, which we multiplied by our own heat capacities. For 19 oxide and nitride films the median was 0.8 too, but that range was 0.5 to 1.6, and it predicted the changes between one laboratory's films no better than assuming none. In–Zn and In–Ga–Zn oxides read 0.45 to 0.75, and no oxide of Hf or Zr could be checked. Other temperatures are nearly unchecked, and the cold values can be much lower still, as Si₃N₄'s was at 100 K.", "numerical_tests": "In tests on three to fourteen oxide cells each, other k-points, a higher cutoff or HSE06 moved the value at 300 K by under 2%. Twice the atoms moved Al₂O₃'s by 2%, and SiO₂'s by −1 ± 8%. VASP's force constants, with our own sum, agreed within 3% in two cells.", "at_300_k_w_per_m_k": 0.708, "its_standard_error_over_the_cells": 0.02, "by_cell_at_300_k_w_per_m_k": {"1": 0.705, "2": 0.665, "3": 0.655, "4": 0.785, "5": 0.707, "6": 0.729}, "thermal_diffusivity_at_300_k_mm2_per_s": 0.3, "by_temperature_w_per_m_k": {"100 K": 0.393, "150 K": 0.519, "200 K": 0.605, "250 K": 0.665, "300 K": 0.708, "400 K": 0.761, "500 K": 0.791, "600 K": 0.809}}, "minimum_thermal_conductivity": {"method": "Cahill and Pohl's formula, for comparison, with the speeds of sound from Voigt's averages of VASP's r²SCAN+rVV10 elastic constants. For those a learned potential proposed how the ions follow a strain.", "known_error": "For about 75 oxides and nitrides, the value at 300 K was a median 1.0 times the measured one, and 0.7 to 1.6 for eight in ten. Such cells' Young's moduli average about a fifth under the measured ones, so the speeds are probably a tenth low.", "longitudinal_and_transverse_speeds_km_per_s": [4.82, 2.53], "at_300_k_w_per_m_k": 0.9, "at_high_temperature_w_per_m_k": 1.0}, "thermodynamics": {"method": "Our harmonic sums over the same r²SCAN+rVV10 modes of our DFT code, at constant volume.", "known_error": "They weren't checked against measurements. They leave out anharmonicity, expansion, the glass transition and the configurational entropy.", "heat_capacity_j_per_g_k": {"100 K": 0.167, "150 K": 0.249, "200 K": 0.315, "250 K": 0.365, "300 K": 0.402, "400 K": 0.452, "500 K": 0.481, "600 K": 0.499}, "vibrational_entropy_at_300_k_j_per_k_and_mole_of_atoms": 19.3, "zero_point_energy_mev_per_atom": 72.0}, "vibrations": {"method": "Our sums over the same harmonic r²SCAN+rVV10 modes and Allen–Feldman diffusivities of our DFT code, with the cells pooled. A participation ratio is 1 where all atoms share a mode's energy equally.", "known_error": "They weren't checked against measurements. In four cells of various glasses, VASP's wavenumbers agreed within about 5 cm⁻¹ (root mean square). So small a cell describes the lowest band poorly, and overstates a localised mode's participation ratio.", "columns": ["per cent of the modes", "their mean diffusivity in mm²/s", "per cent of the conductivity at 300 K", "their mean participation ratio at Γ", "per cent of the infrared intensity at Γ, by the Born charges of every cell"], "by_wavenumber_per_cm": {"0 to 50": [1.7, 0.867, 6.8, 0.2, 0.2], "50 to 100": [6.9, 0.515, 16.0, 0.29, 1.0], "100 to 150": [9.2, 0.416, 16.7, 0.33, 1.9], "150 to 200": [9.5, 0.367, 14.9, 0.39, 3.8], "200 to 250": [9.1, 0.308, 11.6, 0.4, 5.0], "250 to 300": [8.0, 0.246, 7.8, 0.38, 6.4], "300 to 350": [6.7, 0.212, 5.3, 0.33, 8.4], "350 to 400": [5.1, 0.172, 3.0, 0.28, 6.5], "400 to 450": [5.5, 0.174, 3.1, 0.24, 8.4], "450 to 500": [6.1, 0.211, 3.8, 0.25, 9.6], "500 to 550": [5.7, 0.205, 3.2, 0.23, 9.0], "550 to 600": [4.9, 0.202, 2.5, 0.21, 9.3], "600 to 650": [4.1, 0.202, 1.9, 0.18, 6.9], "650 to 700": [3.8, 0.166, 1.3, 0.15, 6.3], "700 to 750": [4.2, 0.126, 1.0, 0.13, 4.8], "750 to 800": [3.5, 0.104, 0.6, 0.11, 4.5], "800 to 850": [3.2, 0.093, 0.4, 0.08, 4.4], "850 to 900": [2.2, 0.074, 0.2, 0.05, 2.8], "900 to 950": [0.5, 0.031, 0.0, 0.02, 0.7], "950 to 1000": [0.1, 0.008, 0.0, 0.01, 0.1]}}, "dielectric_response": {"method": "Perturbation theory in r²SCAN+rVV10 by our DFT code, on a shifted 2×2×2 mesh, with the ions' part from the harmonic modes at Γ. One soft mode can dominate that part in a cell, so these are medians over every cell.", "known_error": "These weren't themselves checked against measurements. In 356 oxide cells both constants were a median 2% above those of a method in VASP, whose static constant erred by about 25% against measured oxides. That one was 1.6 to 1.8 times too high for five of nine films with much La or Zr, and only 0.4 to 0.6 of the four highest measured constants, those of Nb₂O₅, SrTa₂O₆, LaLuO₃ and a bismuth borate.", "electronic_dielectric_constant": 3.91, "static_dielectric_constant": 13.5, "mean_born_charges_e": {"Ge": 3.58, "O": -1.96, "Sn": 4.1}}, "run_times": ["r²SCAN+rVV10 relaxation, perturbation theory with a field and Allen–Feldman sums in our DFT code, 6 runs (99 to 102 atoms): 512 to 757 s each on 16 vCPUs (AMD EPYC)."]}